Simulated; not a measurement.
{"formula": "La4Bi4O3S8F", "space_group": "I-42m", "property": "electric field gradients and quadrupole couplings", "method": {"name": "r²SCAN+rVV10", "program": "dft", "known_error": "In our tests on 74 crystals, 83 quadrupole couplings of various elements lay typically 10% from the measured ones, and within 25% four times in five, though small ones can be far off."}, "notes": ["The gradients are for atoms at rest. Vzz is the tensor's principal value of largest size. A coupling is the size of eQVzz/h, for the isotope's tabulated quadrupole moment Q (Stone, IAEA, INDC(NDS)-0833, 2021, and for Bi arXiv:2503.19488). A site's number counts its element's sites in the structure's order. The gradients are calculated with harder PAW data than usual, which can change the gradients at elements other than Bi by about a tenth.", "Spin–orbit coupling is left out, which can move the gradients at and beside Bi. In our tests it moved some heavy elements' by next to nothing, and Bi's in Bi₂Se₃ by over half."], "values": {"sites": {"La": {"Vzz_1e21_V_per_m2": 11.1, "asymmetry": 0.49, "isotope": "139La", "quadrupole_coupling_size_MHz": 55.2, "highest_NQR_line_MHz": 11.5}, "Bi": {"Vzz_1e21_V_per_m2": -20.2, "asymmetry": 0.0, "Vzz_axis": "along c (towards a neighbouring S)", "isotope": "209Bi", "quadrupole_coupling_size_MHz": 206, "highest_NQR_line_MHz": 34.3}, "O1": {"Vzz_1e21_V_per_m2": 1.23, "asymmetry": 0.0, "isotope": "17O", "quadrupole_coupling_size_MHz": 0.76, "highest_NQR_line_MHz": 0.228}, "O2": {"Vzz_1e21_V_per_m2": 0.47, "asymmetry": 0.65, "isotope": "17O", "quadrupole_coupling_size_MHz": 0.292, "highest_NQR_line_MHz": 0.082}, "S1": {"Vzz_1e21_V_per_m2": 9.06, "asymmetry": 0.07, "isotope": "33S", "quadrupole_coupling_size_MHz": 15.2, "highest_NQR_line_MHz": 7.61}, "S2": {"Vzz_1e21_V_per_m2": -10.6, "asymmetry": 0.01, "isotope": "33S", "quadrupole_coupling_size_MHz": 17.7, "highest_NQR_line_MHz": 8.86}, "F": {"Vzz_1e21_V_per_m2": 0.32, "asymmetry": 0.0}}}, "structure": {"cell": {"a": 5.727, "c": 27.076}, "sites": [["La", "8i", 0.2396, 0.2396, 0.0489], ["Bi", "8i", 0.2492, 0.2492, 0.3115], ["O", "2a", 0, 0, 0], ["O", "4c", 0, 0.5, 0], ["S", "8i", 0.2461, 0.2461, 0.4057], ["S", "8i", 0.245, 0.245, 0.1916], ["F", "2b", 0, 0, 0.5]], "relaxed_in": "r²SCAN+rVV10", "starting_structure": "a calculated one from the Materials Project"}, "ground_state": {"method": "r²SCAN+rVV10", "program": "dft", "energy_above_hull_meV_per_atom": 2, "magnetic_order": "none"}, "notes_on_the_results": {"notes": ["Among the atoms of Bi, Vzz lies along 4 different directions.", "By Löwdin's projections, Bi's p orbital along the axis of Vzz holds 0.77 electrons, and the two across it 0.76 each on average. These counts move charge from anions to cations, so they compare only between sites with like neighbours, and to about 0.03 electron. In our tests an imbalance of under 0.2 electron followed the gradient poorly.", "At La, O1, O2, S1, S2 and F, a coarser mesh of k-points may change the gradient by up to a quarter, or by 0.04 × 10²¹ V/m² where it is small.", "The remaining notes are on the crystal's structure and ground state.", "The ground state's Fermi level lies about 0.5 eV above a gap of about 1.1 eV, with 1 electron between them for every 20 atoms.", "Spin–orbit coupling takes the ground state's density of states at the Fermi level from 0.19 to 0.15 per eV per atom."]}, "run_times": {"this_property": ["r²SCAN+rVV10 single point with electric field gradients, 2 runs (20 atoms, 800 eV cutoff): 77 s (243 k-points) and 2.1 min (512 k-points) on 16 vCPUs (AMD EPYC).", "r²SCAN+rVV10 single point (20 atoms, 243 k-points): 33 s on 16 vCPUs (AMD EPYC).", "Together these used 63 vCPU-minutes."]}}